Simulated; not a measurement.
{"what": "the Si 2p XPS line at a defect", "defect": "interstitial H", "place": "1.3 Å into the Si from interface 1, the (001) interface of Si₀.₇₅Ge₀.₂₅ under Si", "stack": "Si₀.₇₅Ge₀.₂₅ on Si(001)", "series": ["XPS lines: interstitial H in a stack of Si₀.₇₅Ge₀.₂₅ on Si(001), by its depth at interface 1, the (001) interface of Si₀.₇₅Ge₀.₂₅ under Si", "XPS lines: interstitial H beside site 125 in a stack of Si₀.₇₅Ge₀.₂₅ on Si(001), and in stacks of the same bonding, by the lattice in the plane", "XPS lines: interstitial H beside site 125 in a stack of Si₀.₇₅Ge₀.₂₅ on Si(001), and in stacks of the same bonding, by the alloy's share of Ge"], "model": "The clean cell has 240 atoms and is 12.2 × 12.2 Å in the plane. It repeats 17 Å of Si₀.₇₅Ge₀.₂₅ and 16 Å of Si, with no vacuum. The cell is a coherent (001) superlattice of 17 Å of Si₀.₇₅Ge₀.₂₅ and 16 Å of Si, with Si's r²SCAN lattice constant in the plane (a = 5.444 Å). The Si₀.₇₅Ge₀.₂₅ is compressed by 0.9%. The alloy is quasi-random, with nearly its mean composition in each plane, and its band edges are those of a small cell that was chosen to match larger random ones'. It was built from the ideal lattices, and r²SCAN relaxed its atoms and, with the alloy ordered, its period.", "method": "XPS binding energies by ΔSCF in VASP 6.6.1, with plane waves to 420 eV and PAW potentials, in the screened hybrid HSE06, the meta-GGA r²SCAN and the GGA PBEsol, each self-consistent. A binding energy is the total energy with one core electron taken from one atom, less the ground state's, with the atoms held. The valence electrons relax about the hole. The hole is spherical and has no spin, and the other core electrons are frozen, so there are no multiplets, spin–orbit splittings, satellites or widths. The structures were relaxed beforehand in our DFT code's HSE06. The runs have the one k-point (¼, ¼, ¼). The electron leaves the cell, and the hole's periodic images are removed by this study's own solution of Komsa and Pasquarello's model, with the layers' calculated optical permittivities. That leaves a lone hole at its nearest interface, with the thick layer on each side going on for ever, and with any layer of under 8.5 Å between them as it is. No layer has free carriers. The defect has the lowest form that a search found near its site, from starts that were built by rule or proposed by learned potentials. It's named as it was built, and its bonds show what it became. Only a few of the added and near atoms have a hole. Most near ones were picked for a bond to an added atom or for the largest change of their potential in our DFT code, so they aren't typical. Each charge has the spin that a search for lower electronic states found in our DFT code, and keeps it with the hole. Of the charges that stayed at the defect, those given are up to three that HSE06 has lowest as the Fermi level crosses the gap of Si₀.₇₅Ge₀.₂₅, with the one at its top, and the neutral one of a bare O vacancy. None under −4 was tried, and those over +4 only for some impurities and added protons. The defect's own images are removed by that model too, with static permittivities, and its cell is lined up with the clean stack at the far atoms. The PAW files are Ge_d_GW, H and Si_GW. VASP's warning from BRMIX comes once, as a charged cell's run starts from neutral atoms' densities, and is harmless there. Where mixing didn't settle, a run went on by direct minimisation, and any error from FEXCP is that first try's.", "known_errors": "Against measurements, this study's HSE06 values (r²SCAN's at metals) were off on average by 0.32 eV (28.4%) in 55 shifts of atoms at interfaces or defects (with the right sign in 50 of the 51 of 0.3 eV or more), 0.33 eV (12.1%) in 16 shifts between layers (with the right sign in 16 of the 16 of 0.3 eV or more) and 0.42 eV (42% of a typical shift of 1 eV) in 38 lines counted from another element's or from a metal's Fermi level. Our marks are 25% with nine right signs in ten for each of the first two groups, and 0.5 eV for the third. By those, the first misses. Without GeO₂'s values, whose miss led us to change Ge's PAW file, the first group was 0.29 eV (26.6%) off, and the first misses. 49 more measured values have no calculated one. A measured peak's assignment to a bonding is itself often inferred, and some were measured on another shell, as Ga's and Ge's 3d. Of the shifts in the first two groups, Si's 36 were 0.20 eV (10.8%) off. As a test of the frozen core, HSE06's shifts between gas molecules were set against all-electron ΔSCF in PySCF: Si 2p was, on average over 5 shifts, 0.26 eV (12%) too large. In r²SCAN, a cell of twice the area moved six shifts in three clean stacks by up to 0.04 eV (4% of a shift of 1 eV), and a 4 × 4 mesh of k-points by up to 0.01. A shift between two layers includes this model's interface dipole. Its error can only be judged from the band offsets, which have the functional's own error too. In our DFT code's HSE06 its barrier for holes from Si₀.₇₅Ge₀.₂₅ into Si, as a mean over its interfaces, is 0.04 eV (21%) over the median of 4 laboratories' measurements. Over this study's defects the size checks average 0.02, 0.03 and 0.07 eV at charges 0, ±1 and ±2 (about 9, 3 and 6% of the initial-state changes), though far-reaching forms have none. At ±3 and ±4, where few have one, the correction for the defect's images averages 0.4 eV (25%). No higher charge has one, so those are the least sure. ", "notes": ["No value is given where the hole pulls an empty level under the filled ones, and draws electrons into it, which sudden photoemission need not do. That is so in HSE06, r²SCAN and PBEsol for Si125 in charge +1 and Si140 in charge +1."], "conventions": "A shift is positive where the binding energy is higher, and counts from a layer's mean line in the clean stack: Si 2p from that of the Si₀.₇₅Ge₀.₂₅. A mean line is that of the layer's regular inner atoms, with their mean initial state and the mean screening of up to three of them. A shift's initial-state part is that of the core's Kohn–Sham level in the ground state, and its final-state part is the rest, which comes from how the hole is screened. Each binding energy is calculated as a difference from the same line in a gas, and put on an absolute scale by the measured Si 2p at 107.3 eV in SiH₄ (as given in Ozaki, arXiv:1607.05544, 2016). A shift uses no measured value. The valence edge of Si₀.₇₅Ge₀.₂₅ is its bulk's, at the layer's middle in the clean stack, in each functional's own bands, and a crystal's includes spin–orbit coupling. Its distance from this cell's last filled level is our DFT code's, with r²SCAN's for PBEsol. A measurement from the Fermi level is higher by that level's height over the edge. An IAO charge is an atom's charge in our DFT code's intrinsic atomic orbitals, in HSE06, without the hole. Atoms keep their numbers in the clean stack. A depth counts from the plane that divides two layers, which an interface's own atoms can lie on either side of. Interface 1 is the (001) interface of Si₀.₇₅Ge₀.₂₅ under Si. Interface 2 is the (001) interface of Si under Si₀.₇₅Ge₀.₂₅. Added atoms follow the last. A change is an atom's binding energy with the defect, less its own in the clean stack. Places in Å count from the defect's centre, with z across the layers. A size check is what a cell of twice the area, relaxed again, would add to a line's initial-state part, going by the potential at that atom in our DFT code's HSE06. The values don't include it.", "mean_lines_of_the_clean_stack": [{"line": "Si 2p", "layer": "Si₀.₇₅Ge₀.₂₅", "inner_atoms": 60, "of_which_a_hole_counts_in_the_mean": 1, "shift_eV": "the zero", "Si 2p binding energy from the valence edge of Si₀.₇₅Ge₀.₂₅, eV": {"HSE06": 99.37, "r²SCAN": 99.5, "PBEsol": 99.82}, "standard_deviation_of_their_initial_state_shifts_in_PBEsol_eV": 0.05, "slope_of_the_layer's_initial_state_shifts_along_z_in_PBEsol_eV_per_nm": 0.0, "part of the line that is screening by the other layers, in the continuum model, eV": 0.0}, {"line": "Si 2p", "layer": "Si", "inner_atoms": 80, "of_which_a_hole_counts_in_the_mean": 1, "shift_eV": {"HSE06": 0.0, "r²SCAN": 0.0, "PBEsol": 0.0}, "Si 2p binding energy from the valence edge of Si₀.₇₅Ge₀.₂₅, eV": {"HSE06": 99.37, "r²SCAN": 99.5, "PBEsol": 99.81}, "standard_deviation_of_their_initial_state_shifts_in_PBEsol_eV": 0.0, "slope_of_the_layer's_initial_state_shifts_along_z_in_PBEsol_eV_per_nm": 0.0, "part of the line that is screening by the other layers, in the continuum model, eV": 0.0}], "the_same_atoms_in_the_clean_stack": [{"atom": "Si125", "place": "0.7 Å into the Si from interface 1", "bonds_angstrom": {"Si115": 2.353, "Si131": 2.357, "Si116": 2.357, "Si140": 2.362}, "iao_charge": 0.0, "Si 2p shift, eV": {"HSE06": 0.01, "r²SCAN": 0.0, "PBEsol": 0.0}, "parts_of_PBEsol's_shift_eV": {"initial_state": -0.03, "final_state": 0.03}}, {"atom": "Si126", "place": "0.7 Å into the Si from interface 1", "bonds_angstrom": {"Si113": 2.352, "Si133": 2.356, "Si116": 2.359, "Si136": 2.363}, "iao_charge": 0.0, "Si 2p shift, eV": {"HSE06": 0.01, "r²SCAN": 0.0, "PBEsol": 0.0}, "parts_of_PBEsol's_shift_eV": {"initial_state": -0.03, "final_state": 0.03}}, {"atom": "Si140", "place": "2.0 Å into the Si from interface 1", "bonds_angstrom": {"Si130": 2.354, "Si150": 2.355, "Si145": 2.359, "Si125": 2.362}, "iao_charge": 0.0, "Si 2p shift, eV": {"HSE06": 0.01, "r²SCAN": 0.0, "PBEsol": 0.0}, "parts_of_PBEsol's_shift_eV": {"initial_state": -0.03, "final_state": 0.03}}], "with_the_defect": [{"charge": "+1", "net_spin_moment_mu_B": 0, "Fermi levels at which our DFT code's HSE06 has it lowest of the charges that stayed at the defect, in eV over the valence edge of Si₀.₇₅Ge₀.₂₅ where that layer comes nearest, in a gap of 0.91 eV": [0.0, 0.52], "place": "1.3 Å into the Si from interface 1", "new_bonds_angstrom": {"Si125–H241": 1.59, "Si140–H241": 1.59}, "broken_bonds_angstrom": {"Si125–Si140": 3.17}, "atoms_with_a_hole": [{"atom": "Si125", "which": "bonded to the added H", "place": "0.4 Å into the Si from interface 1", "bonds_angstrom": {"H241": 1.591, "Si115": 2.334, "Si131": 2.336, "Si116": 2.339}, "iao_charge": 0.23, "size_check_eV": 0.0}, {"atom": "Si126", "which": "4.1 Å from the defect's centre", "place": "0.7 Å into the Si from interface 1", "bonds_angstrom": {"Si113": 2.354, "Si136": 2.354, "Si133": 2.357, "Si116": 2.36}, "iao_charge": 0.0, "Si 2p shift, eV": {"HSE06": 0.3, "r²SCAN": 0.28, "PBEsol": 0.24}, "parts_of_PBEsol's_shift_eV": {"initial_state": 0.23, "final_state": 0.01}, "change_eV": {"HSE06": 0.29, "r²SCAN": 0.28, "PBEsol": 0.24}, "parts_of_PBEsol's_change_eV": {"initial_state": 0.25, "final_state": -0.01}, "size_check_eV": 0.01}, {"atom": "Si140", "which": "bonded to the added H", "place": "2.3 Å into the Si from interface 1", "bonds_angstrom": {"H241": 1.591, "Si150": 2.332, "Si130": 2.335, "Si145": 2.338}, "iao_charge": 0.23, "size_check_eV": 0.0}], "near_atoms_angstrom": {"H241": [0.0, 0.0, 0.0], "Si125": [-0.39, 1.3, -0.83], "Si140": [0.44, -1.15, 1.01], "Si130": [1.0, -2.76, -0.58], "Si115": [-2.19, 0.42, -2.02], "Si116": [1.59, 1.62, -2.04], "Si145": [-1.55, -1.5, 2.2], "Si131": [-0.92, 2.87, 0.82], "Si150": [2.22, -0.24, 2.2], "Ge120": [-0.89, -3.29, -1.94], "Si110": [2.12, -0.27, -3.33], "Ge105": [-1.51, -1.42, -3.38], "Si112": [2.78, -2.07, -1.97], "Si128": [-3.95, -0.23, -0.58], "Si135": [-3.33, -2.07, 0.77], "Si126": [3.37, 2.18, -0.59], "Si133": [3.99, 0.35, 0.76]}, "PBEsol's initial-state changes of the near atoms' lines, with no hole, eV": {"Si125 2p": 0.87, "Si140 2p": 0.87, "Si130 2p": 0.31, "Si115 2p": 0.3, "Si116 2p": 0.32, "Si145 2p": 0.33, "Si131 2p": 0.33, "Si150 2p": 0.33, "Ge120 2p": 0.26, "Si110 2p": 0.27, "Ge105 2p": 0.26, "Si112 2p": 0.27, "Si128 2p": 0.26, "Si135 2p": 0.26, "Si126 2p": 0.25, "Si133 2p": 0.25}}, {"charge": "−1", "net_spin_moment_mu_B": 0, "Fermi levels at which our DFT code's HSE06 has it lowest of the charges that stayed at the defect, in eV over the valence edge of Si₀.₇₅Ge₀.₂₅ where that layer comes nearest, in a gap of 0.91 eV": [0.52, 0.91], "place": "1.9 Å into the Si from interface 1", "new_bonds_angstrom": {"Si126–H241": 1.71}, "atoms_with_a_hole": [{"atom": "Si125", "which": "2.5 Å from the defect's centre", "place": "0.7 Å into the Si from interface 1", "bonds_angstrom": {"Si116": 2.348, "Si131": 2.353, "Si140": 2.357, "Si115": 2.358}, "iao_charge": 0.02, "Si 2p shift, eV": {"HSE06": -0.36, "r²SCAN": -0.35, "PBEsol": -0.3}, "parts_of_PBEsol's_shift_eV": {"initial_state": -0.33, "final_state": 0.03}, "change_eV": {"HSE06": -0.36, "r²SCAN": -0.36, "PBEsol": -0.3}, "parts_of_PBEsol's_change_eV": {"initial_state": -0.3, "final_state": 0.0}, "size_check_eV": 0.01}, {"atom": "Si126", "which": "bonded to the added H", "place": "0.9 Å into the Si from interface 1", "bonds_angstrom": {"H241": 1.708, "Si133": 2.337, "Si116": 2.34, "Si136": 2.342, "Si113": 2.521}, "iao_charge": 0.07, "Si 2p shift, eV": {"HSE06": -0.42, "r²SCAN": -0.41, "PBEsol": -0.37}, "parts_of_PBEsol's_shift_eV": {"initial_state": -0.4, "final_state": 0.03}, "change_eV": {"HSE06": -0.43, "r²SCAN": -0.41, "PBEsol": -0.37}, "parts_of_PBEsol's_change_eV": {"initial_state": -0.38, "final_state": 0.01}, "size_check_eV": -0.01}, {"atom": "Si140", "which": "2.9 Å from the defect's centre", "place": "2.0 Å into the Si from interface 1", "bonds_angstrom": {"Si130": 2.349, "Si150": 2.352, "Si125": 2.357, "Si145": 2.361}, "iao_charge": 0.01, "Si 2p shift, eV": {"HSE06": -0.29, "r²SCAN": -0.28, "PBEsol": -0.24}, "parts_of_PBEsol's_shift_eV": {"initial_state": -0.26, "final_state": 0.02}, "change_eV": {"HSE06": -0.3, "r²SCAN": -0.28, "PBEsol": -0.24}, "parts_of_PBEsol's_change_eV": {"initial_state": -0.24, "final_state": 0.0}, "size_check_eV": 0.0}], "near_atoms_angstrom": {"H241": [0.0, 0.0, 0.0], "Si126": [1.32, 0.43, -0.99], "Si125": [-2.04, -0.67, -1.19], "Si141": [-0.81, 1.75, 1.53], "Si150": [0.4, -1.9, 1.53], "Si136": [1.01, 2.41, 0.21], "Si133": [2.25, -1.36, 0.2], "Si116": [-0.26, -0.11, -2.62], "Si140": [-1.43, -2.49, 0.17], "Si131": [-2.65, 1.14, 0.18], "Si156": [-0.21, -0.08, 2.89], "Si113": [3.29, 1.06, -2.44], "Si121": [0.42, 4.21, -1.17], "Si146": [2.84, 2.98, 1.55], "Si143": [4.06, -0.71, 1.55], "Si122": [2.84, -3.14, -1.2], "Si101": [-0.84, 1.71, -3.97]}, "PBEsol's initial-state changes of the near atoms' lines, with no hole, eV": {"Si126 2p": -0.38, "Si125 2p": -0.3, "Si141 2p": -0.29, "Si150 2p": -0.29, "Si136 2p": -0.39, "Si133 2p": -0.38, "Si116 2p": -0.4, "Si140 2p": -0.24, "Si131 2p": -0.24, "Si156 2p": -0.23, "Si113 2p": -0.46, "Si121 2p": -0.21, "Si146 2p": -0.21, "Si143 2p": -0.21, "Si122 2p": -0.21, "Si101 2p": -0.23}}], "agreement_of_the_functionals_on_the_changes": {"margin": 0.1, "all methods": {"on_each_atom's_sign": {"agree": 4, "disagree": 0}, "on_each_pair's_order": {"agree": 4, "disagree": 0, "too_close_to_tell": 2}}, "r²SCAN against HSE06": {"on_each_atom's_sign": {"agree": 4, "disagree": 0}, "on_each_pair's_order": {"agree": 4, "disagree": 0, "too_close_to_tell": 2}, "mean_difference": 0.0075, "mean_absolute_difference_as_percent_of_the_mean_size": 3.6, "mean_absolute_difference_in_changes_between_atoms_as_percent_of_their_mean_size": 5.0}, "PBEsol against HSE06": {"on_each_atom's_sign": {"agree": 4, "disagree": 0}, "on_each_pair's_order": {"agree": 4, "disagree": 0, "too_close_to_tell": 2}, "mean_difference": 0.0325, "mean_absolute_difference_as_percent_of_the_mean_size": 16.7, "mean_absolute_difference_in_changes_between_atoms_as_percent_of_their_mean_size": 14.9}}, "median minutes for one hole on 32 CPUs, with each functional starting from the last one's orbitals": {"PBEsol": 3.8, "r²SCAN": 6.3, "HSE06": 27.6}, "run_times": ["single points of the ground state in VASP, in PBEsol, then r²SCAN, then HSE06, 3 runs (240 to 241 atoms): 2,233 to 4,284 s each on 32 vCPUs (AMD EPYC).", "single points with a core hole in VASP, in PBEsol, then r²SCAN, then HSE06, 11 runs (240 to 241 atoms): 1,543 to 2,973 s each on 32 vCPUs (AMD EPYC, Intel Xeon)."]}